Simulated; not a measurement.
{"formula": "VNi2Pt2", "space_group": "C2/c", "property": "plasma frequency and Fermi velocity", "method": {"name": "r²SCAN", "program": "The DFT code and BoltzTraP2 26.3.1", "known_error": "In our tests on 28 metals, its plasma frequencies missed the measured ones by 13% in the median and were mostly too high, most of all in the magnets Fe and FeSn, at 1.7 and 2.6 times the measured."}, "notes": ["BoltzTraP2 interpolated the bands from 3349 irreducible k-points. The sums over the Fermi surface are at 300 K, without spin–orbit coupling. The plasma frequency is Drude's, unscreened. All electrons are taken to have one mean free path λ, which isn't calculated. Correlations that make electrons heavier are left out.", "These are the figures of the magnetic order that is given, and can change much with that order."], "caution": "The crystal's structure or ground state is in some doubt; see the notes after the results.", "structure": {"cell": {"a": 9.014, "b": 4.559, "c": 6.712, "beta": 111.12}, "sites": [["V", "4e", 0, 0.1835, 0.25], ["Ni", "8f", 0.0944, 0.3464, 0.9443], ["Pt", "8f", 0.1884, 0.1577, 0.6462]], "relaxed_in": "r²SCAN", "starting_structure": "a calculated one from the Alexandria database"}, "values": {"plasma_frequency_eV": 2.63, "rms_fermi_velocity_1e5_m_per_s": 1.86, "resistivity_times_mean_free_path_1e-16_ohm_m2": 14.6, "lowest_plasma_frequency_eV": 2.43, "highest_plasma_frequency_eV": 2.98, "resistivity_times_mean_free_path_along_best_axis_1e-16_ohm_m2": 11.8, "resistivity_times_mean_free_path_along_worst_axis_1e-16_ohm_m2": 16.7, "spin_polarisation_of_current_percent": 9}, "ground_state": {"method": "r²SCAN", "program": "dft", "energy_above_hull_meV_per_atom": 77, "magnetic_order": "ferrimagnetic", "kind_of_order_is_decided_in_this_method": false}, "notes_on_the_results": {"notes": ["The plasma frequency is 2.98 eV at 15° from c, 2.46 at 15° from the normal to the bc plane and 2.43 along b, with a root mean square of 2.63.", "The resistivity times λ is 11.8 × 10⁻¹⁶ Ω m² at 12° from c, 16.3 at 12° from the normal to the bc plane and 16.7 along b, with a harmonic mean of 14.6.", "The mean plasma frequency is 1.95 eV for the spin of the positive moments and 1.77 eV for the spin of the negative moments, which add in squares. In these sums the two spins have 0.44 and 0.55 states per eV and atom, with root-mean-square velocities of 2.06 and 1.68 × 10⁵ m/s. With one relaxation time, the current's spin polarisation is 9%, in favour of the spin of the positive moments.", "The remaining notes are on the crystal's structure and ground state.", "The magnetic order is undecided, since the lowest states are too close to rank with confidence. DFT often gives a metal weak moments that the real one lacks, so this one's may not be real.", "The moments vanish in a run with spin–orbit coupling, so the magnetic order that is given may exist only without it."]}, "run_times": {"this_property": ["r²SCAN single point with band energies, 15 runs (10 atoms, 726 k-points, spin-polarised): from 55 s (bands at 382 k-points) to 91 s (bands at 479 k-points) on 16 vCPUs (Intel Xeon), summing to 19 min.", "BoltzTraP2, band interpolation and Boltzmann transport, 3 runs (10 atoms, 16 bands): from 6 s (152 irreducible k-points) to 10 s (1,146 irreducible k-points) on 4 vCPUs (Intel Xeon), summing to 22 s.", "BoltzTraP2, band interpolation and Boltzmann transport (10 atoms, 16 bands, 3,349 irreducible k-points): 35 s on 32 vCPUs (Intel Xeon).", "Together these used 5.4 vCPU-hours."]}}